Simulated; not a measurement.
{"formula": "CsBeNpTe3", "space_group": "P2_1/m", "property": "magnetic ground state among collinear orders", "method": {"name": "r²SCAN+rVV10", "program": "dft", "known_error": "On compounds of Ce, Yb and the actinides in our tests, it told rightly whether a magnet has a net moment or is an antiferromagnet in 29 of 41, and gave moments to 30 of 43 that have no magnetic order."}, "notes": ["The moments are spins alone, and a site's is that within a sphere whose radius is about 0.4 of its atom's shortest bond.", "The values with spin–orbit coupling rest on a further run, with no atom moved and the spins started along c. All the others leave it out. A small change in an actinide's spin doesn't show that the coupling matters little.", "A partly filled 5f shell has several states in r²SCAN, and a calculation can end in one that is up to 0.1 eV per atom above the lowest, with another gap and another ranking of the magnetic orders.", "The moments on neptunium are the spins alone, without the orbital moment, which opposes the spin and is usually as large or larger. The real moments on neptunium, and their order, may be quite different, or they may vanish.", "The ground state's band edges weren't searched for again with spin–orbit coupling, so its gap with that may be too wide. The ground state's two gaps alone don't show whether spin–orbit coupling has inverted the bands.", "With moments on an open 5f shell, the gap in r²SCAN+rVV10 was typically one to two thirds of HSE06's in our tests, both without spin–orbit coupling, which may narrow them.", "With spin–orbit coupling a gap in r²SCAN+rVV10 is usually too narrow, unless the bands are inverted, so it needn't be nearer the real one than the gap without."], "caution": "Some of these results are doubtful; see the notes after them.", "structure": {"cell": {"a": 10.492, "b": 4.366, "c": 10.418, "beta": 110.93}, "sites": [["Cs", "2e", 0.2152, 0.25, 0.2499], ["Be", "2e", 0.0788, 0.25, 0.6138], ["Np", "2e", 0.6746, 0.25, 0.1414], ["Te", "2e", 0.1094, 0.25, 0.8556], ["Te", "2e", 0.5239, 0.25, 0.8226], ["Te", "2e", 0.8327, 0.25, 0.4655]], "relaxed_in": "r²SCAN+rVV10", "starting_structure": "a calculated one from the Alexandria database"}, "values": {"magnetic_order": "antiferromagnetic", "kind_of_order_is_decided_in_this_method": false, "net_moment_μB_per_formula_unit": 0.0, "site_moments_μB": {"Np": [3.82, -3.82]}, "with_spin_orbit": {"sizes_of_spin_moments_μB": {"Np": 3.67}}, "without_it_on_the_same_k_points": {"sizes_of_spin_moments_μB": {"Np": 3.82}}, "list_of_orders_from_another_structure_or_filling": [{"order": "the ground state's order (spins opposed in half of the Np–Np pairs at 4.37 Å, none at 8.42 Å and all at 8.65 Å)", "energy_meV_per_magnetic_atom": -215}, {"order": "spins opposed in 3/4 of the Np–Np pairs at 4.37 Å, half at 8.42 Å and half at 8.65 Å", "energy_meV_per_magnetic_atom": -214}, {"order": "spins opposed in half of the Np–Np pairs at 4.37 Å, none at 8.42 Å and none at 8.65 Å", "energy_meV_per_magnetic_atom": -103}, {"order": "spins opposed in none of the Np–Np pairs at 4.37 Å, none at 8.42 Å and all at 8.65 Å", "energy_meV_per_magnetic_atom": -0.3}, {"order": "parallel spins", "energy_meV_per_magnetic_atom": 0}]}, "ground_state": {"method": "r²SCAN+rVV10", "program": "dft", "energy_above_hull_meV_per_atom": 26}, "notes_on_the_results": {"notes": ["By their coarse meshes of k-points, the list's energies can be several meV off.", "The runs in the list of orders had another structure, spin state or filling of the orbitals than the ground state, so their energies don't measure the coupling of its spins.", "Spins are opposed in half of the Np–Np pairs at 4.37 Å. The spins form (001) layers 2.8 to 7.0 Å apart, two up and two down.", "This is the lowest state found from nine collinear starts. The list's distances and energies, per Np, are from rougher runs with fewer k-points, on the structure relaxed from parallel spins. With the two compared states relaxed and with the full k-points, this state lies 216 meV per Np below parallel spins. In rougher runs, whose k-points may differ, another magnetic order lies only 1.4 meV per Np above the one that is given, and has a gap in r²SCAN+rVV10 that is about 0.4 eV wider. The list leaves out further states, from +0.4 up.", "Its orders lie further apart than couplings of spins could put them, mostly by their fillings of the 5f orbitals, so the order is in doubt."]}}